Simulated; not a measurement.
{"formula": "CsAg2Ca2F7", "space_group": "I4/mmm", "property": "orbital make-up of the electronic states", "method": {"name": "r²SCAN, with Löwdin's projections of the states", "program": "our DFT code", "known_error": "In our tests on 61 crystals, our DFT code and VASP agreed within 0.05 eV on a centre and 1 point on a share nine times in ten, but another choice of orbitals often changes a share by 10 to 60% of itself, and typically moves a centre by 0.1 eV, or by 0.3 for an early metal's d and 0.7 for a metal's p."}, "notes": ["Our DFT code projects the states on free atoms' orbitals, made orthogonal by Löwdin's method, and our own script averages over energy, so counts and shares are approximate.", "A shell's centre is the mean energy of the middle 80% of its filled states, over all its element's atoms, and its marks are the means around their 10% and 90% points. Its count includes its share of the bonds, so a formally empty shell has one too.", "What a shell has below the lowest energy that is counted, as in the 2s bands of N, O and F, is left out, so its count can be short.", "Energies are from the valence-band top, and states are counted down to −12 eV, or −17 for Cs 5p. A shell may have gaps between its marks, so its centre is a mean and needn't be a level. Weight in a distant band can pull a mark far out, and the centre too.", "The shares of the highest filled and the lowest empty state are means over any states that are degenerate with them. Those within 0.3 eV can differ, since a flatter band nearby can outweigh that state.", "The empty d shell of Ca is projected on for the shares, and not for the counts.", "The empty d shell of Cs isn't projected on, so the other atoms' shares take in part of that weight.", "The d shell of Ca is wide enough to take in part of the neighbours' states, so its weight in the filled states can be too high.", "These states are calculated without spin–orbit coupling, which would split Cs 5p.", "The remaining notes are on the crystal's structure and ground state.", "r²SCAN puts Cu's and Ag's filled d levels too high, so such a compound's gap is typically 1 to 2 eV too narrow, and can close."], "caution": "Some of these results are doubtful; see the notes after them.", "values": {"filled_shells": {"Cs 5p": {"electrons_per_atom": 5.9, "centre_eV": -6.89, "lower_mark_eV": -7.1, "upper_mark_eV": -6.2}, "Ag 4d": {"electrons_per_atom": 9.9, "centre_eV": -1.3, "lower_mark_eV": -3.3, "upper_mark_eV": -0.5}, "F 2p": {"electrons_per_atom": 5.8, "centre_eV": -3.45, "lower_mark_eV": -5.0, "upper_mark_eV": -2.3}}, "shares_within_0.3_eV_of_the_valence_band_top_percent": {"Ag 4d": 75, "F 2p": 23, "the rest": 1}, "shares_within_0.3_eV_of_the_conduction_band_bottom_percent": {"F 2p": 10, "the rest": 90}, "shares_of_the_highest_filled_state_percent": {"Ag 4d": 73, "F 2p": 26, "the rest": 1}, "shares_of_the_lowest_empty_state_percent": {"F 2p": 8, "the rest": 92}}, "structure": {"cell": {"a": 4.596, "c": 19.86}, "sites": [["Cs", "2a", 0, 0, 0], ["Ag", "4d", 0, 0.5, 0.25], ["Ca", "4e", 0, 0, 0.3886], ["F", "2b", 0, 0, 0.5], ["F", "4e", 0, 0, 0.2758], ["F", "8g", 0, 0.5, 0.1147]], "relaxed_in": "r²SCAN", "starting_structure": "a calculated one from the Alexandria database"}, "ground_state": {"method": "r²SCAN", "program": "our DFT code", "energy_above_hull_meV_per_atom": 76, "magnetic_order": "none"}, "notes_on_the_results": {"notes": ["The highest energy at which Cs 5p holds most of the states is −6.70 eV, and the next band begins 1.00 eV above that.", "The rest of the states lies in shells that aren't named, such as most elements' outer s, or in no orbital, as between the atoms. At the conduction-band bottom it is so large that the named shells are a poor description. Most metals' empty p shells aren't projected on, so their neighbours' counts and shares take in part of that weight.", "The remaining notes are on the crystal's structure and ground state.", "The crystal's relaxation began in space group Immm with 12 atoms in the primitive cell, and ended within 0.03 Å of the higher symmetry of space group I4/mmm."]}, "run_times": {"this_property": ["Our DFT code, r²SCAN single point with density of states, 2 runs (12 atoms, 6×6×6 k-mesh, 13×13×13 k-mesh for the density of states): 43 to 63 s each on 16 vCPUs (Intel Xeon).", "Of these, the runs added for the analysis of the shells (methods run: r²SCAN) used 17 vCPU-minutes.", "Of these, the runs added for the analysis of the band edges (methods run: r²SCAN) used 11 vCPU-minutes.", "A calculation may also rest on runs that weren't added for it."]}}